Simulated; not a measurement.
{"subject": "A step of wet etching: the Si–H bond of SiH₂(OH)–H, attacked in water by H₂O₂, as an oxidant, with 3 further water molecules", "context": "The molecule can be a dissolved product of etching. The etchant is met in peroxide baths. Clusters and etchants are crossed systematically, so this needn't be a workable etch, and one step's rate isn't a film's etch rate.", "cluster_smiles": "O[SiH2:1][H:2]", "etchant_smiles": "[OH:3][OH:4]", "numbered_atoms": "1 is the centre, 2 leaves it, and 3 or an atom like it attacks, and parts from 4. Protons on N, O, S and halogens are free to move, so the names are of the starting forms.", "total_charge": 0, "method": {"search": "A learned potential (OrbMol-v2), with a correction for the solvent that we fitted to DFT, searched at random for the complexes, intermediates and saddles, with protons passing directly or by way of the other molecules. It kept only paths on which the named etchant breaks the named bond, though a water may bind the centre too, and which leave the cluster's other bonds whole. So an attack by another of the molecules, on another bond or on a capping group may be faster. Most of that search ran on a quicker network that we taught to copy the potential, which then refined the lowest. All structures are closed shells, so no path by way of radicals, or of the solid's own electrons and holes, was searched.", "structures_and_vibrations": "B3LYP-D4 in PySCF, in a C-PCM continuum of water with SMD's radii (but at least 2 Å for metals), then converged the lowest candidates, followed each saddle downhill to both its ends by relaxations in short steps, and gave the vibrations, by differences of its forces. Its basis is def2-SVP on H to F, and def2-TZVP on heavier atoms without the main groups' f functions, with diffuse functions on N, chalcogens and halogens. Every structure, vibration and energy here is from DFT or beyond. ", "energies": "Final energies are single points by PySCF, in the def2-TZVPD basis with density fitting, in SMD's continuum of water at 25 °C, with SMD18's radii for Br and I and at least 2 Å for each metal. Elements past Kr have def2's scalar-relativistic core potentials, and there is no other relativity, no spin–orbit coupling and no counterpoise correction. The second continuum is C-PCM, with 1.2 times the van der Waals radii (1.32 Å for H, and at least 2.4 Å for metals) and no surface tensions. The values in a vacuum are on the same structures. There most ions with two or more negative charges don't bind their last electrons, which only the basis holds in. CCSD(T) is a composite estimate of its basis limit in a vacuum, with ωB97M-V's solvation energy added: Hartree–Fock in quadruple zeta, MP2's correlation extrapolated from triple and quadruple zeta (both by PySCF), and Psi4's DLPNO-CCSD(T) less its local MP2 in triple zeta, with its normal cut-offs, but for a tight one on pairs and looser ones on triples. The bases are jun-cc-pV(n+d)Z for H, B to F and Al to Cl, cc-pwCVnZ for the d block, and aug-cc-pwCVnZ less its highest diffuse shell for the heavier p block, with core potentials from Cu on. The d block's outer cores and the heavier p block's d shells are correlated, and other cores are frozen. On 14 small reactions of ours, the local approximation was 0.014 eV (0.6% of their mean size) from canonical CCSD(T) on average, and at most 0.04 eV (3%), and bound every complex a little too weakly.", "charges_and_bond_orders": "Charges, Wiberg's bond orders (both in intrinsic atomic orbitals) and frontier levels are ωB97M-V's in SMD. Atoms are numbered by their lines in that point's own structure, and angles are in degrees.", "free_energies": "A free energy adds to each method's energy the zero-point and thermal terms of a rigid rotor and harmonic oscillator, with Grimme's free-rotor entropy for soft modes, at 1 mol/L. Each state is the lowest arrangement that was found for it, with no symmetry number or entropy of conformers, so values are for one bond. Changes of conformer and of hydrogen bonds, the moves of protons away from an intermediate's centre or within the reactants' and products' complexes, and a metal's uptake of water are all taken to be fast.", "barriers_and_rates": "The barrier is the largest rise in free energy along the path, from the separate reactants, their complex, or any intermediate that is reached before that rise's top. B3LYP-D4, with estimated thermal terms, judges which minima off the path are so reached. But where such a minimum seemed deep enough to raise the barrier, and its way in lay within about 30 kJ/mol of that top, ωB97M-V at 25 °C settles it for all methods. Every method's barrier is along the path that is lowest by ωB97M-V, which needn't be its own lowest. Rates are Eyring's, with no tunnelling or recrossing. The continuum is that of pure water at 25 °C at every temperature, which is a rough stand-in for a hot or concentrated bath, and its own entropy is counted in the energy. Bringing molecules together costs a gas's entropy here, so a barrier from the separate reactants probably grows too fast with temperature, by roughly 15 kJ/mol in 100 K, and these rates give no reliable activation energy."}, "known_errors": "These calculations missed their check against measurements, in every method. On 31 measured rates of molecules in water, ωB97M-V's barriers are 13 kJ/mol (17%) off on average, which is over a hundredfold in rate. It orders 49 of 53 clearly different pairs of molecules' rates rightly, but its differences are about as far off as the measured ones are large. Against 19 etch rates of Si, Ge and their compounds, each taken as one site's barrier, it's 27 kJ/mol (30%) off, and orders only 16 of 21 clear pairs rightly, so it doesn't predict selectivities. Its 22 activation energies are 30 kJ/mol (51%) too low on average. No molecule tested an oxidation, fluoride's attack on Si, or any bond of Si or Ge but Si–O, and nothing tested HfO₂, ZrO₂, a low-k film or any III–V compound but AlN. For Si–Si and Si–H bonds, ωB97M-V's barriers are 4 kJ/mol (5%) off on average against five etch rates of silicon, in baths with no oxidant. In our oxidations by peroxides, ωB97M-V is on average 14 kJ/mol (about 12% of the barrier) above CCSD(T) at 100 highest saddles whose O–O is over 1.7 Å, by up to 49, but on average level with it at 292 shorter ones. So a barrier with a long O–O is probably too high, and its choice between two mechanisms with unlike O–O lengths is unreliable. The products' complex is the lowest oxidised form that was found, which may lie further steps beyond the last saddle. In our own tests, three new searches in place of the one, with an earlier and less thorough way of following them up, moved 102 barriers by 4 kJ/mol (6%) on average, 13 of them by over 10, and by at most 26. Converging and vibrating the structures again in a triple-zeta basis on every atom moved 21 smaller cases' barriers by 1.2 kJ/mol (1.4%) on average, and by at most 4. The forces leave out the grid's response. Adding it, on a finer grid, moved 34 structures' free energies by 0.3 kJ/mol on average (0.4% of a typical barrier), and by at most 3.", "separate_reactants": {"about": "The zero of every level is the cluster alone at 1 mol/L, and the etchant together with its waters at 1 mol/L, each in the continuum.", "cluster": {"centre": "Si2", "centre's_charge": 1.05, "centre's_neighbours": [{"atoms": "Si2–H4", "group": "H, which leaves", "length_ang": 1.485, "bond_order": 0.91, "charge": -0.19}, {"atoms": "Si2–O1", "group": "OH", "length_ang": 1.662, "bond_order": 0.75, "charge": -0.92, "hydrogen_bonds_accepted": 0, "angle_from_the_leaving_atom": 111}, {"atoms": "Si2–H5", "group": "H", "length_ang": 1.485, "bond_order": 0.91, "charge": -0.19, "angle_from_the_leaving_atom": 109}, {"atoms": "Si2–H6", "group": "H", "length_ang": 1.479, "bond_order": 0.93, "charge": -0.17, "angle_from_the_leaving_atom": 110}], "highest_filled_eV": -11.033, "lowest_empty_eV": 0.998}, "etchant_with_its_waters": {"molecules": "H₂O₂ + 3 H₂O", "highest_filled_eV": -10.452}}, "mechanism": "oxidation in several steps", "lowest_path_found": [{"point": "the reactants' complex", "molecules": "SiH₄O + H₂O₂ + 3 H₂O", "free_energy_at_25_C_kJ_per_mol": {"ωB97M-V": 23.2, "PBE0-D3(BJ)": 18.3, "r²SCAN-D4": 15.9, "LC-ωPBE-D3(BJ)": 24.4, "CCSD(T)": 25.7, "ωB97M-V in C-PCM": 22.7}, "energy_without_thermal_terms_by_ωB97M-V_kJ_per_mol": -27.4, "centre": "Si2", "centre's_charge": 1.04, "centre's_neighbours": [{"atoms": "Si2–H3", "group": "H, which leaves", "length_ang": 1.48, "bond_order": 0.93, "charge": -0.17}, {"atoms": "Si2–O1", "group": "OH", "length_ang": 1.661, "bond_order": 0.74, "charge": -0.89, "hydrogen_bonds_accepted": 2, "angle_from_the_leaving_atom": 106}, {"atoms": "Si2–H10", "group": "H", "length_ang": 1.484, "bond_order": 0.91, "charge": -0.18, "angle_from_the_leaving_atom": 110}, {"atoms": "Si2–H11", "group": "H", "length_ang": 1.484, "bond_order": 0.91, "charge": -0.18, "angle_from_the_leaving_atom": 110}]}, {"point": "saddle 1", "what": "Between the two ends of its descents, Si2–O5 forms, H14 moves from O5 to O6 and H17 moves from O6 to O7.", "unstable_mode_per_cm": "449i", "that_mode_mostly_changes": ["O6–H17", "O7–H17"], "free_energy_at_25_C_kJ_per_mol": {"ωB97M-V": 76.1, "PBE0-D3(BJ)": 67.3, "r²SCAN-D4": 57.4, "LC-ωPBE-D3(BJ)": 73.6, "CCSD(T)": 90.5, "ωB97M-V in C-PCM": 80.4}, "energy_without_thermal_terms_by_ωB97M-V_kJ_per_mol": 28.1, "note": "By ωB97M-V, with the thermal terms, it lies under a neighbouring minimum, and so is no barrier from that side.", "centre": "Si2", "centre's_charge": 1.01, "centre's_neighbours": [{"atoms": "Si2–H3", "group": "H, which leaves", "length_ang": 1.493, "bond_order": 0.88, "charge": -0.23}, {"atoms": "Si2–O1", "group": "OH", "length_ang": 1.792, "bond_order": 0.53, "charge": -0.92, "hydrogen_bonds_accepted": 1, "angle_from_the_leaving_atom": 95}, {"atoms": "Si2–O5", "group": "O(O)", "length_ang": 1.91, "bond_order": 0.42, "charge": -0.53, "hydrogen_bonds_accepted": 1, "angle_from_the_leaving_atom": 88}, {"atoms": "Si2–H10", "group": "H", "length_ang": 1.493, "bond_order": 0.86, "charge": -0.22, "angle_from_the_leaving_atom": 124}, {"atoms": "Si2–H11", "group": "H", "length_ang": 1.49, "bond_order": 0.9, "charge": -0.21, "angle_from_the_leaving_atom": 115}], "other_changing_bonds": [{"atoms": "O5–H14", "length_ang": 1.542, "bond_order": 0.18}, {"atoms": "O6–H14", "length_ang": 1.029, "bond_order": 0.66}, {"atoms": "O6–H17", "length_ang": 1.264, "bond_order": 0.37}, {"atoms": "O7–H17", "length_ang": 1.162, "bond_order": 0.47}]}, {"point": "intermediate 1", "what": "an adduct", "molecules": "SiH₅O₃⁻ + H₃O⁺ + 2 H₂O", "free_energy_at_25_C_kJ_per_mol": {"ωB97M-V": 76.8, "PBE0-D3(BJ)": 69.0, "r²SCAN-D4": 59.7, "LC-ωPBE-D3(BJ)": 75.2, "CCSD(T)": 90.6, "ωB97M-V in C-PCM": 82.3}, "energy_without_thermal_terms_by_ωB97M-V_kJ_per_mol": 26.7, "centre": "Si2", "centre's_charge": 1.01, "centre's_neighbours": [{"atoms": "Si2–H3", "group": "H, which leaves", "length_ang": 1.494, "bond_order": 0.88, "charge": -0.24}, {"atoms": "Si2–O1", "group": "OH", "length_ang": 1.803, "bond_order": 0.51, "charge": -0.92, "hydrogen_bonds_accepted": 1, "angle_from_the_leaving_atom": 94}, {"atoms": "Si2–O5", "group": "O(O)", "length_ang": 1.889, "bond_order": 0.43, "charge": -0.54, "hydrogen_bonds_accepted": 1, "angle_from_the_leaving_atom": 89}, {"atoms": "Si2–H10", "group": "H", "length_ang": 1.494, "bond_order": 0.86, "charge": -0.22, "angle_from_the_leaving_atom": 124}, {"atoms": "Si2–H11", "group": "H", "length_ang": 1.49, "bond_order": 0.89, "charge": -0.21, "angle_from_the_leaving_atom": 114}]}, {"point": "saddle 2", "what": "Between the two ends of its descents, H3–O4 forms, Si2–H3 breaks, O4–O5 breaks and H18 moves from O8 to O5.", "unstable_mode_per_cm": "545i", "that_mode_mostly_changes": ["H3–O4", "O4–O5"], "free_energy_at_25_C_kJ_per_mol": {"ωB97M-V": 116.4, "PBE0-D3(BJ)": 97.4, "r²SCAN-D4": 70.3, "LC-ωPBE-D3(BJ)": 127.3, "CCSD(T)": 119.8, "ωB97M-V in C-PCM": 113.2}, "energy_without_thermal_terms_by_ωB97M-V_kJ_per_mol": 67.9, "centre": "Si2", "centre's_charge": 1.08, "centre's_neighbours": [{"atoms": "Si2–H3", "group": "H, which leaves", "length_ang": 1.573, "bond_order": 0.67, "charge": -0.21}, {"atoms": "Si2–O1", "group": "OH", "length_ang": 1.788, "bond_order": 0.51, "charge": -0.87, "hydrogen_bonds_accepted": 2, "angle_from_the_leaving_atom": 159}, {"atoms": "Si2–O4", "group": "O(O)", "length_ang": 1.751, "bond_order": 0.59, "charge": -0.53, "hydrogen_bonds_accepted": 0, "angle_from_the_leaving_atom": 69}, {"atoms": "Si2–H10", "group": "H", "length_ang": 1.494, "bond_order": 0.87, "charge": -0.22, "angle_from_the_leaving_atom": 95}, {"atoms": "Si2–H11", "group": "H", "length_ang": 1.488, "bond_order": 0.87, "charge": -0.22, "angle_from_the_leaving_atom": 97}], "other_changing_bonds": [{"atoms": "H3–O4", "length_ang": 1.879, "bond_order": 0.13}, {"atoms": "O4–O5", "length_ang": 1.6, "bond_order": 0.81}, {"atoms": "O5–H18", "length_ang": 1.084, "bond_order": 0.56}, {"atoms": "O8–H18", "length_ang": 1.387, "bond_order": 0.28}]}, {"point": "the products' complex", "molecules": "SiH₄O₂ + 4 H₂O", "free_energy_at_25_C_kJ_per_mol": {"ωB97M-V": -427.1, "PBE0-D3(BJ)": -426.0, "r²SCAN-D4": -429.7, "LC-ωPBE-D3(BJ)": -426.1, "CCSD(T)": -435.2, "ωB97M-V in C-PCM": -429.8}, "energy_without_thermal_terms_by_ωB97M-V_kJ_per_mol": -486.4, "centre": "Si2", "centre's_charge": 1.38, "centre's_neighbours": [{"atoms": "Si2–H3", "group": "H(O), which leaves", "length_ang": 2.279, "bond_order": 0, "charge": 0.39}, {"atoms": "Si2–O1", "group": "OH", "length_ang": 1.651, "bond_order": 0.76, "charge": -0.92, "hydrogen_bonds_accepted": 1}, {"atoms": "Si2–O4", "group": "OH", "length_ang": 1.645, "bond_order": 0.77, "charge": -0.94, "hydrogen_bonds_accepted": 0}, {"atoms": "Si2–H10", "group": "H", "length_ang": 1.481, "bond_order": 0.87, "charge": -0.21}, {"atoms": "Si2–H11", "group": "H", "length_ang": 1.48, "bond_order": 0.88, "charge": -0.2}]}], "barrier": {"at_25_C_kJ_per_mol": {"ωB97M-V": 116.4, "PBE0-D3(BJ)": 97.4, "r²SCAN-D4": 70.3, "LC-ωPBE-D3(BJ)": 127.3, "CCSD(T)": 119.8, "ωB97M-V in C-PCM": 113.2}, "range_over_the_methods_kJ_per_mol": 57.0, "that_range_as_percent_of_ωB97M-V's_barrier": 49, "by_ωB97M-V_it_runs": "from the separate reactants to saddle 2", "its_parts_by_ωB97M-V_kJ_per_mol": {"energy_in_a_vacuum": 23.1, "the_continuum": 44.7, "zero_point_energy": -0.3, "thermal_enthalpy": -4.2, "minus_T_times_entropy": 53.0}, "the_same_rise_by_the_structures'_B3LYP-D4_kJ_per_mol": 108.1}, "rates": [{"celsius": 25, "barrier_by_ωB97M-V_kJ_per_mol": 116.4, "log10_of_the_rate_per_second_with_1_mol_per_L_of_etchant": {"ωB97M-V": -7.6, "PBE0-D3(BJ)": -4.3, "r²SCAN-D4": 0.5, "LC-ωPBE-D3(BJ)": -9.5, "CCSD(T)": -8.2, "ωB97M-V in C-PCM": -7.0}, "log10_of_the_dilute_rate_constant_from_the_separate_reactants_by_ωB97M-V_L_per_mol_s": -7.6}, {"celsius": 80, "barrier_by_ωB97M-V_kJ_per_mol": 126.5, "log10_of_the_rate_per_second_with_1_mol_per_L_of_etchant": {"ωB97M-V": -5.8, "PBE0-D3(BJ)": -3.0, "r²SCAN-D4": 1.0, "LC-ωPBE-D3(BJ)": -7.5, "CCSD(T)": -6.3, "ωB97M-V in C-PCM": -5.4}}], "another_path": {"mechanism": "oxidation in several steps", "points": ["the reactants' complex", {"point": "saddle 3", "what": "Between the two ends of its descents, Si2–O5 forms, H13 moves from O8 to O1, H17 moves from O5 to O7 and H18 moves from O7 to O8.", "unstable_mode_per_cm": "554i", "that_mode_mostly_changes": ["O7–H18", "O8–H18"], "free_energy_at_25_C_kJ_per_mol": {"ωB97M-V": 90.4, "PBE0-D3(BJ)": 81.8, "r²SCAN-D4": 70.5, "LC-ωPBE-D3(BJ)": 88.5, "CCSD(T)": 101.2, "ωB97M-V in C-PCM": 95.5}, "energy_without_thermal_terms_by_ωB97M-V_kJ_per_mol": 49.2, "centre": "Si2", "centre's_charge": 1.03, "centre's_neighbours": [{"atoms": "Si2–H3", "group": "H, which leaves", "length_ang": 1.541, "bond_order": 0.8, "charge": -0.29}, {"atoms": "Si2–O1", "group": "OH", "length_ang": 1.715, "bond_order": 0.64, "charge": -0.87, "hydrogen_bonds_accepted": 1, "angle_from_the_leaving_atom": 92}, {"atoms": "Si2–O5", "group": "O(O)", "length_ang": 1.944, "bond_order": 0.35, "charge": -0.53, "hydrogen_bonds_accepted": 1, "angle_from_the_leaving_atom": 174}, {"atoms": "Si2–H10", "group": "H", "length_ang": 1.497, "bond_order": 0.87, "charge": -0.23, "angle_from_the_leaving_atom": 95}, {"atoms": "Si2–H11", "group": "H", "length_ang": 1.494, "bond_order": 0.87, "charge": -0.23, "angle_from_the_leaving_atom": 96}], "other_changing_bonds": [{"atoms": "O1–H13", "length_ang": 1.514, "bond_order": 0.19}, {"atoms": "O5–H17", "length_ang": 1.504, "bond_order": 0.2}, {"atoms": "O7–H17", "length_ang": 1.037, "bond_order": 0.64}, {"atoms": "O7–H18", "length_ang": 1.259, "bond_order": 0.38}, {"atoms": "O8–H13", "length_ang": 1.034, "bond_order": 0.64}, {"atoms": "O8–H18", "length_ang": 1.164, "bond_order": 0.46}]}, {"point": "intermediate 2", "what": "an adduct", "molecules": "SiH₆O₃ + 3 H₂O", "free_energy_at_25_C_kJ_per_mol": {"ωB97M-V": 37.3, "PBE0-D3(BJ)": 37.7, "r²SCAN-D4": 34.3, "LC-ωPBE-D3(BJ)": 39.9, "CCSD(T)": 43.3, "ωB97M-V in C-PCM": 33.3}, "energy_without_thermal_terms_by_ωB97M-V_kJ_per_mol": -10.5, "centre": "Si2", "centre's_charge": 0.98, "centre's_neighbours": [{"atoms": "Si2–H3", "group": "H, which leaves", "length_ang": 1.477, "bond_order": 0.9, "charge": -0.18}, {"atoms": "Si2–O1", "group": "OH₂", "length_ang": 2.14, "bond_order": 0.28, "charge": -0.73, "hydrogen_bonds_accepted": 0, "angle_from_the_leaving_atom": 81}, {"atoms": "Si2–O5", "group": "O(O)", "length_ang": 1.774, "bond_order": 0.54, "charge": -0.54, "hydrogen_bonds_accepted": 1, "angle_from_the_leaving_atom": 90}, {"atoms": "Si2–H10", "group": "H", "length_ang": 1.477, "bond_order": 0.91, "charge": -0.19, "angle_from_the_leaving_atom": 120}, {"atoms": "Si2–H11", "group": "H", "length_ang": 1.477, "bond_order": 0.92, "charge": -0.18, "angle_from_the_leaving_atom": 120}], "imaginary_modes_counted_as_real_per_cm": ["9i"]}, {"point": "saddle 4", "what": "Between the two ends of its descents, H3–O4 forms, Si2–H3 breaks, O4–O5 breaks, H9 moves from O1 to O6 and H14 moves from O6 to O5.", "unstable_mode_per_cm": "704i", "that_mode_mostly_changes": ["H3–O4"], "free_energy_at_25_C_kJ_per_mol": {"ωB97M-V": 132.3, "PBE0-D3(BJ)": 106.5, "r²SCAN-D4": 69.0, "LC-ωPBE-D3(BJ)": 151.4, "CCSD(T)": 125.5, "ωB97M-V in C-PCM": 127.5}, "energy_without_thermal_terms_by_ωB97M-V_kJ_per_mol": 79.7, "centre": "Si2", "centre's_charge": 1.13, "centre's_neighbours": [{"atoms": "Si2–H3", "group": "H, which leaves", "length_ang": 1.602, "bond_order": 0.55, "charge": -0.14}, {"atoms": "Si2–O1", "group": "OH₂", "length_ang": 1.82, "bond_order": 0.47, "charge": -0.73, "hydrogen_bonds_accepted": 0, "angle_from_the_leaving_atom": 162}, {"atoms": "Si2–O4", "group": "O(O)", "length_ang": 1.695, "bond_order": 0.68, "charge": -0.58, "hydrogen_bonds_accepted": 0, "angle_from_the_leaving_atom": 62}, {"atoms": "Si2–H10", "group": "H", "length_ang": 1.483, "bond_order": 0.87, "charge": -0.2, "angle_from_the_leaving_atom": 97}, {"atoms": "Si2–H11", "group": "H", "length_ang": 1.484, "bond_order": 0.87, "charge": -0.2, "angle_from_the_leaving_atom": 97}], "other_changing_bonds": [{"atoms": "H3–O4", "length_ang": 1.706, "bond_order": 0.23}, {"atoms": "O4–O5", "length_ang": 1.725, "bond_order": 0.68}]}, "the products' complex"], "barrier_at_25_C_kJ_per_mol": {"ωB97M-V": 132.3, "PBE0-D3(BJ)": 106.5, "r²SCAN-D4": 70.5, "LC-ωPBE-D3(BJ)": 151.4, "CCSD(T)": 125.5, "ωB97M-V in C-PCM": 127.5}}, "net_reaction": {"about": "That bond's reaction with the neutral reagent, between separate molecules in the continuum with no explicit water, each at 1 mol/L but for water, which is pure. The path's own products may differ from these, as by taking up water. Against eight measured equilibria, ωB97M-V's net reactions are 28 kJ/mol (109%) too favourable for the four in which HF replaces a borate's OH, and 6 (47%) off on average for the rest.", "smiles": "OO + O[SiH3] >> O + O[SiH2]O", "free_energy_at_25_C_kJ_per_mol": {"ωB97M-V": -441.7, "PBE0-D3(BJ)": -435.2, "r²SCAN-D4": -438.2, "LC-ωPBE-D3(BJ)": -441.7, "CCSD(T)": -453.6, "ωB97M-V in C-PCM": -439.1}, "energy_without_thermal_terms_by_ωB97M-V_kJ_per_mol": -459.1}, "other_saddles_or_held_points": {"about": "These are the structures' own B3LYP-D4 energies, with no thermal terms, above the reactants' complex. None is on the paths above.", "list": [{"between": ["the reactants' complex", "the products' complex"], "is_a_saddle": true, "energy_kJ_per_mol": 105.5, "changing_bonds_ang": ["Si–H 1.62", "H–O 1.71", "O–O 1.72", "O–H 1.03", "O–H 1.53"]}]}, "starts_in_the_search": 8249, "series": ["Si–H, with H or OH on the centre, in which what changes is the number of OH groups on the centre", "SiH₂(OH)–H with each etchant"], "structures_ang": {"the separate cluster": ["O 1.187 0.352 0.331", "Si -0.380 0.057 -0.139", "H 1.720 -0.392 0.653", "H -0.431 -0.914 -1.261", "H -1.188 -0.471 0.990", "H -0.908 1.368 -0.574"], "the reactants' complex": ["O 0.071 0.903 0.662", "Si 0.225 2.176 1.718", "H -0.946 2.107 2.621", "O -0.263 -1.490 -2.122", "O -0.361 -2.698 -1.339", "O 1.742 0.208 -1.249", "O -2.064 0.109 -0.947", "O 0.172 -1.848 1.165", "H -0.100 -2.401 -0.421", "H 0.230 3.467 0.987", "H 1.480 2.059 2.502", "H -1.020 -0.933 -1.776", "H 0.757 0.761 -0.060", "H 1.122 -0.448 -1.651", "H 1.907 0.863 -1.945", "H -2.725 -0.381 -0.434", "H -1.421 0.446 -0.282", "H 1.076 -2.031 1.462", "H 0.119 -0.868 1.107"], "saddle 1": ["O -0.631 -2.059 1.228", "Si -1.297 -0.733 0.225", "H -0.457 -1.052 -0.968", "O -2.259 0.711 -1.981", "O -1.785 0.909 -0.621", "O 0.455 2.146 -0.859", "O 2.323 0.728 -0.245", "O 1.916 -1.236 1.381", "H -0.685 -2.938 0.822", "H -0.903 0.237 1.290", "H -2.698 -1.230 0.145", "H 2.674 0.327 -1.058", "H -3.222 0.804 -1.879", "H -0.463 1.689 -0.771", "H 0.437 2.922 -0.276", "H 2.115 -0.039 0.403", "H 1.405 1.386 -0.518", "H 2.091 -0.967 2.297", "H 0.985 -1.605 1.383"], "intermediate 1": ["O -0.578 -2.033 1.164", "Si -1.311 -0.702 0.194", "H -0.475 -0.979 -1.012", "O -2.379 0.727 -1.944", "O -1.868 0.921 -0.595", "O 0.462 2.138 -0.882", "O 2.379 0.673 -0.194", "O 1.913 -1.200 1.391", "H -0.611 -2.904 0.739", "H -0.927 0.247 1.282", "H -2.689 -1.268 0.133", "H 2.731 0.275 -1.009", "H -3.342 0.748 -1.807", "H -0.454 1.729 -0.781", "H 0.450 2.953 -0.356", "H 2.140 -0.115 0.482", "H 1.544 1.266 -0.457", "H 2.039 -0.903 2.306", "H 0.974 -1.573 1.346"], "saddle 2": ["O -0.523 -1.553 0.463", "Si -1.724 -0.415 1.141", "H -2.850 0.683 1.174", "O -2.020 0.245 -0.453", "O -1.138 -0.373 -1.636", "O 1.819 1.738 0.196", "O 2.065 -0.858 0.987", "O 0.429 1.491 -2.047", "H 1.154 -1.192 0.791", "H -2.537 -1.472 1.814", "H -0.775 0.289 2.046", "H 0.975 1.613 -1.213", "H -0.665 -1.067 -1.067", "H 1.061 1.297 -2.758", "H 1.290 2.181 0.878", "H -0.714 -2.492 0.613", "H 2.649 -1.344 0.387", "H -0.432 0.423 -1.839", "H 1.937 0.808 0.523"], "the products' complex": ["O 0.288 -0.472 1.689", "Si -0.894 0.639 1.993", "H -1.410 0.949 -0.205", "O -1.326 1.464 0.637", "O -1.230 -0.085 -1.602", "O -0.459 -2.322 -0.265", "O 2.439 0.380 0.389", "O 1.282 0.980 -2.008", "H -0.176 -1.784 0.510", "H -2.019 -0.152 2.542", "H -0.448 1.670 2.956", "H 1.712 0.536 -2.754", "H -1.928 -0.186 -2.266", "H -1.059 -0.988 -1.228", "H -1.153 -2.907 0.074", "H 1.131 -0.143 1.256", "H 2.066 0.626 -0.497", "H 0.375 0.593 -1.967", "H 2.811 1.201 0.747"], "saddle 3": ["O 0.276 -0.486 0.620", "Si -1.302 0.161 0.808", "H -1.158 0.225 2.341", "O -2.609 0.413 -1.613", "O -1.328 -0.044 -1.125", "O 1.677 -0.970 2.931", "O 0.435 1.012 -2.607", "O 2.075 0.160 -1.060", "H 0.731 -0.659 1.479", "H -2.526 -0.700 0.817", "H -1.552 1.621 0.610", "H -3.138 -0.404 -1.619", "H 1.384 -0.153 -0.357", "H 2.012 -1.880 2.963", "H 1.106 -0.895 3.712", "H 0.382 1.981 -2.570", "H -0.352 0.644 -2.040", "H 1.379 0.611 -1.877", "H 2.508 -0.636 -1.415"], "intermediate 2": ["O -0.509 -2.214 1.122", "Si -1.365 -0.479 0.207", "H -0.653 -1.017 -0.970", "O -2.688 1.808 0.086", "O -1.947 0.890 -0.762", "O 0.404 2.166 -1.486", "O 2.380 0.710 -0.207", "O 2.087 -1.843 0.726", "H 0.489 -2.149 1.025", "H -0.628 0.280 1.238", "H -2.654 -1.064 0.630", "H 3.167 0.817 -0.763", "H -3.598 1.701 -0.246", "H -0.483 1.797 -1.266", "H 0.397 3.066 -1.126", "H 2.184 -0.934 0.343", "H 1.667 1.213 -0.673", "H -0.684 -2.305 2.073", "H 2.434 -2.443 0.048"], "saddle 4": ["O 0.257 -0.655 1.182", "Si -1.064 0.531 1.580", "H -2.249 1.598 1.420", "O -1.643 0.838 0.017", "O -0.956 0.001 -1.326", "O -0.462 -2.488 -0.505", "O 2.448 0.348 0.350", "O 1.304 1.373 -1.846", "H 0.020 -1.468 0.623", "H -1.787 -0.427 2.451", "H -0.109 1.432 2.273", "H 0.429 0.922 -1.696", "H -1.672 0.217 -1.947", "H -0.802 -1.699 -1.004", "H -1.246 -3.003 -0.256", "H 1.166 -0.287 0.852", "H 3.102 -0.322 0.098", "H 1.121 2.321 -1.764", "H 2.143 0.767 -0.502"]}, "run_times": ["search by a learned potential (OrbMol-v2) plus a model of solvation, 2 runs (13 to 19 atoms): 121 to 1,282 s each on 16 vCPUs (AMD EPYC).", "convergence of saddles, with the descents to their ends, by B3LYP-D4 in C-PCM water, in PySCF, 5 runs (19 atoms): 382 to 443 s each on 4 vCPUs (AMD EPYC, Intel Xeon).", "relaxation of the lowest candidates by B3LYP-D4 in C-PCM water, in PySCF, 9 runs (3 to 19 atoms): 17 to 202 s each on 4 vCPUs (AMD EPYC, Intel Xeon).", "vibrations by B3LYP-D4 in C-PCM water, in PySCF, 8 runs (19 atoms): 173 to 341 s each on 16 vCPUs (AMD EPYC, Intel Xeon).", "def2-TZVPD single points in PySCF, in four functionals in SMD water, and in ωB97M-V also in C-PCM and a vacuum, 14 runs (3 to 19 atoms): 18 to 495 s each on 4 vCPUs (AMD EPYC, Intel Xeon).", "search by a learned potential (OrbMol-v2) plus a model of solvation, 4 runs (3 to 7 atoms): 10 to 135 s each on 4 vCPUs (AMD EPYC).", "vibrations by B3LYP-D4 in C-PCM water, in PySCF, 5 runs (3 to 13 atoms): 7 to 184 s each on 4 vCPUs (AMD EPYC, Intel Xeon)."]}